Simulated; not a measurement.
{"compound": "Ga(PMe3)Cl3", "formula": "C3H9Cl3GaP", "g_per_mol": 252.2, "ligands_with_charges_guessed_from_their_bond_lengths": {"PMe3": "CP(C)C, bound by 1 P in the start", "Cl": "[Cl-], bound by 1 Cl in the start"}, "crystal": "This packing is hypothetical. The start is the measured structure of Al(PMe3)Cl3 (at 100 K, Burt et al., 2014, doi:10.1039/c4dt02051k; COD 7031945), with its Al replaced by Ga. A real crystal of the compound, if there is one, may pack or join in another way, which would probably make it less volatile. As it's used here, it's in P2_1/m and is made of molecules, with 2 C3H9Cl3GaP in a primitive cell.", "method": "Plane-wave PAW DFT in VASP 6.6.1, at 520 eV, without spin–orbit coupling. rev-vdW-DF2 relaxed the crystal, with its cell and in its starting symmetry unless a mode at Γ proved clearly unstable, and the free molecule. r²SCAN-D4, r²SCAN+rVV10 and, in all but the dearest crystals, PBE0-D4 are single points on those structures. The compound is taken to stay this crystal and to evaporate whole: melting, other crystal forms, the loss of a ligand and decomposition weren't calculated, so a value doesn't show that it can be sublimed. Each molecule is in a cube that keeps it over 9 Å from its images, with a dipole correction. The crystal's k-mesh is 3×2×2 for its energies, in a primitive cell of 6.4×7.6×10.2 Å. PBE0's exact exchange is cut off at 7 Å in both phases. No larger or smaller molecule was tried in the vapour. Every method shares rev-vdW-DF2's harmonic vibrations. The crystal has no thermal expansion or disorder, which overstates the entropy of sublimation and the pressure. The gas is ideal, with one conformer and any mirror image. Above its melting point the real pressure is the liquid's, which is lower. The vibrations come from finite differences, of 0.015 Å in the gas and 0.015 Å in the crystal, in a cell of 136 atoms at one k-point, with Phonopy and no dipole–dipole correction. Imaginary modes count as real, and none as under 8 cm⁻¹. By our own approximation, each group that can turn has a weak further spring, so that its entropy tends to a free rotor's and doesn't grow without limit.", "known_errors": ["In a check against measurements, rev-vdW-DF2 met our marks for enthalpies and temperatures, but missed our mark for changes between like compounds. They're mostly halides, carbonyls, cyclopentadienyls and β-diketonates, with no amide or alkoxide. Some vibrations, single points and gases' shapes were redone after its first scores.", "On 69 measured crystals the enthalpy's mean error was 13% in rev-vdW-DF2, 13% in r²SCAN-D4, 19% in r²SCAN+rVV10 and 11% in PBE0-D4, with biases of +8%, +3%, +17% and +3%. Part of that is the measurements', as two of one compound differ by 13% on average, in the 39 that have several. In rev-vdW-DF2 the change between 92 like pairs was off by 14 kJ/mol (81% of its mean size), with the right sign in 40 of the 53 changes of 10 kJ/mol or more.", "On 29, the kelvins at which a measured pressure is reached were off by 8%, 12%, 8% and 12%, in that order of methods, and the pressures by a mean 1.0, 1.6, 1.0 and 1.7 powers of ten. For the 16 metal-organics, hypothetical packings included, log10 of the calculated pressure over the measured one averaged +1.2, +1.9, +0.1 and +2.4, and 9 M(acac)3's entropies of sublimation were 12 to 20% too high, which r²SCAN+rVV10's high enthalpies offset.", "Hypothetical packings were off by 24% in 25 enthalpies and 15% in 6 temperatures, in rev-vdW-DF2. The worst temperature, ZrBr4's, was off by -44%.", "A second DFT program, our DFT code, repeated 44 early crystals' static energies on the same structures. It differed by a mean 1.5% in r²SCAN+rVV10, but was always lower in rev-vdW-DF2: by 4 to 7% for compounds with carbon, and by up to 18% for halides.", "In small crystals, 680 eV (six tested) or finer grids (five) moved the static energies by 0.6% at most. Another 3 Å on the least vacuum and the mesh's least repeat (eleven) moved them by up to 0.3%, or 2% in SbI3. A larger cell for the vibrations moved six crystals' entropies by up to 1.6%, and their lowest optical modes by up to 7%, but in 39 whose first cell had forces of over 0.04 eV/Å it moved the entropy by up to 6%, and in 17 of those a low mode by 10 to 58%. ", "For a random 30 early molecules of over 35 atoms, a longer search of the gas's shapes, from another seed, gained at most 0.6 kJ/mol (0.3% of the static energy). "], "spin": {"net_unpaired_electrons": "0", "about": "No other spin of the crystal's own molecule was calculated."}, "sublimation": [{"change": "Ga(PMe3)Cl3, crystal → Ga(PMe3)Cl3, gas", "static_energy_kJ_per_mol": {"rev-vdW-DF2": 120.8, "r²SCAN-D4": 116.0, "r²SCAN+rVV10": 123.1, "PBE0-D4": 123.2, "range": "7.2 kJ/mol, 6% of their mean size"}, "enthalpy_at_298_K_kJ_per_mol": {"rev-vdW-DF2": 116.0, "r²SCAN-D4": 111.2, "r²SCAN+rVV10": 118.4, "PBE0-D4": 118.4, "range": "7.2 kJ/mol, 6% of their mean size"}, "entropy_at_298_K_and_1_bar_J_per_mol_K": 209, "zero_point_change_kJ_per_mol": -3.0}], "vapour_pressure_over_the_crystal": {"°C": [25, 125, 175, 225], "log10_Pa": {"r²SCAN-D4": [1.3, 2.9, 4.1], "r²SCAN+rVV10": [-4.8, 0.3, 2.0, 3.4], "PBE0-D4": [-4.8, 0.3, 2.0, 3.4]}, "K_at_which_it_is_133_Pa_(1_Torr)": {"rev-vdW-DF2": 442, "r²SCAN-D4": 423, "r²SCAN+rVV10": 451, "PBE0-D4": 451, "range": "28 K, 6% of their mean size"}}, "parts_of_the_first_static_energy_kJ_per_mol": {"parting_the_rigid_molecules_in_rev-vdW-DF2": 139.8, "their_relaxing_in_the_gas_in_rev-vdW-DF2": -19.0, "the_D4_term_of_r²SCAN-D4": 46.6, "the_D4_term_of_PBE0-D4": 87.2}, "in_rev-vdW-DF2": {"mean_bonds_Å": {"relaxed_crystal": {"Ga–Cl": 2.206, "Ga–P": 2.363}, "gas": {"Ga–Cl": 2.18, "Ga–P": 2.385}}, "crystal": {"density_g_per_cm3": 1.843, "short_contacts_between_molecules_Å": {"Cl···H": 2.63, "Cl···C": 3.63, "H···H": 2.7, "Ga···Cl": 4.14}, "lowest_optical_modes_at_Γ_cm-1": "36 40 54 55 56 57 62 74 77 91 92 99", "space_group": "P2_1/m", "hall_symbol": "-P 2yb", "cell_Å_and_degrees": [6.395, 10.204, 7.588, 90.0, 113.399, 90.0], "fractional_sites": "Ga 0.0888 0.7500 0.5693; Cl 0.2758 0.5744 0.7211; Cl 0.7479 0.7500 0.5771; P 0.0673 0.7500 0.2510; C 0.2084 0.6070 0.2088; C 0.7751 0.7500 0.0775; H 0.1259 0.5177 0.2315; H 0.3878 0.6069 0.3110; H 0.2001 0.6095 0.0608; H 0.7716 0.7500 0.9311; H 0.6875 0.8380 0.0972"}, "gas": {"Ga(PMe3)Cl3": {"search": "The learned potential OrbMol-v2 relaxed 16 shaken starts, with any groups turned, and no other isomer tried. DFT relaxed the shape that it has in the crystal's start, and the potential's lowest. The second ended lower, by 0.3 kJ/mol.", "ligand_atoms_at_bonding_distance": "Ga has 3 Cl and 1 P", "dipole_D": 8.51, "symmetry_within_0.3_Å": {"symmetry_number": 3}, "lowest_modes_cm-1": "24 45 45 107 107 120 159 159 168 177 192 192", "structure_Å": "Ga 0.348 -0.411 0.337; Cl -1.148 -1.747 1.193; Cl 1.641 -1.321 -1.164; Cl 1.370 0.866 1.779; P -0.958 1.131 -0.929; C -1.925 0.303 -2.224; C 0.072 2.376 -1.759; C -2.140 2.038 0.110; H -2.592 -0.434 -1.755; H -1.238 -0.228 -2.899; H -2.521 1.029 -2.798; H 0.647 2.927 -1.001; H 0.779 1.865 -2.429; H -0.545 3.079 -2.338; H -1.587 2.585 0.886; H -2.809 1.317 0.602; H -2.733 2.744 -0.490"}}}, "run_times": ["r²SCAN single point on a molecule, to choose its spin, in VASP (17 atoms): 45 s on 16 vCPUs (AMD EPYC).", "rev-vdW-DF2 relaxation of a crystal and its cell in VASP (34 atoms): 101 s on 16 vCPUs (AMD EPYC).", "rev-vdW-DF2 force constants of a crystal by finite differences in VASP (136 atoms): 3,808 s on 16 vCPUs (Intel Xeon).", "phonons and free energies from the force constants, in Phonopy (34 atoms): 2 s on 4 vCPUs (AMD EPYC).", "single points on a crystal, up to r²SCAN+rVV10, in VASP (34 atoms): 128 s on 16 vCPUs (Intel Xeon).", "single points on a crystal, up to PBE0, in VASP (34 atoms): 818 s on 16 vCPUs (AMD EPYC).", "rev-vdW-DF2 single point on a molecule in its crystal's shape, in VASP (17 atoms): 122 s on 16 vCPUs (AMD EPYC).", "a search of a molecule's shapes, with the learned potential OrbMol-v2 (17 atoms): 17 s on 8 vCPUs (Intel Xeon).", "rev-vdW-DF2 relaxation of a molecule in VASP, 2 runs (17 atoms): 194 to 305 s each on 16 vCPUs (AMD EPYC, Intel Xeon).", "rev-vdW-DF2 force constants of a molecule by finite differences in VASP (17 atoms): 978 s on 16 vCPUs (AMD EPYC).", "single points on a molecule, up to r²SCAN+rVV10, in VASP (17 atoms): 258 s on 16 vCPUs (AMD EPYC).", "single points on a molecule, up to PBE0, in VASP (17 atoms): 101 s on 16 vCPUs (AMD EPYC)."]}